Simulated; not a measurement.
{"material": "amorphous SiO₂/largely crystalline HfO₂ with an oxide layer of 50% Cs and 50% Hg", "family": "dipole layers between amorphous silica and largely crystalline hafnia", "design": {"dopant": "Hg", "codopant": "Cs", "share": 50}, "added_cations_1e14_per_cm2": {"Cs": 3.63, "Hg": 3.63}, "method": "Learned potentials made this structure. NEP89 quenched the two films, and PET-MAD relaxed them, and then, with every mass set to 25 u, melted the middle of the stack at 5000 K, held it at 3200 K for 4.5 ps, cooled it to 1400 K in 9 ps and then to 100 K, and relaxed it. r²SCAN at 500 eV (PAW, Γ point, dipole correction) then relaxed it for up to 12 steps, towards 0.12 eV/Å. Atoms tagged 0 stayed where the potentials put them, and those tagged 2 moved as one body. The undoped stacks' and crystalline oxides' values were calculated beforehand in the DFT code, with the same PAW files. A threshold shift is the vacuum step of a blank, which is the same stack with a layer of HfO₂, less this stack's.", "check_against_measurements": "This method missed its check: for six elements, differences between mean shifts were 0.32 V off, where 0.25 was allowed and predicting no change gives 0.44. That supports a large change's direction, and not its size. The other quantities are unchecked. No measured shift was compared for Cs. No measured shift was compared for Hg.", "limits": "There is no silicon channel, gate metal or fixed charge, and the layer was put at the interface by hand. The potentials have no explicit long-range electrostatics. PET-MAD's energies favour large dipoles more than r²SCAN's do, so it probably exaggerates differences between layers. The slab's free faces can set its gap. The melt's height is fixed by an assumed volume for each oxide, which the added thickness mostly repeats.", "note": "This is one small glass. Its step scatters from glass to glass by 0.6 to 1.2 V, depending on the layer, so only the mean of many is a prediction. A state's shares are as the DFT code divides it among the atoms, and another division would give other shares.", "zero_of_the_shifts": "The blank only adds HfO₂ to HfO₂, which should shift nothing, yet its vacuum step lies 0.26 ± 0.05 V from that of the stack with no layer, for an unknown cause. So the zero of these shifts is unsure by about that much, and those from the blank were mostly more negative than the measured ones.", "threshold_shift_of_all_cells_V": {"mean": -1.656, "standard_error": 0.107, "cells": 99, "mean_from_the_stack_with_no_layer": -1.392}, "r2SCAN": {"vacuum_step_hafnia_less_silica_eV": -0.173, "slab_gap_eV": 0.69, "highest_filled_state_shares": {"O": 0.95, "Si": 0.0, "Hf": 0.05, "Cs": 0.0, "Hg": 0.0}, "lowest_empty_state_shares": {"O": 0.53, "Si": 0.01, "Hf": 0.02, "Cs": 0.01, "Hg": 0.44}, "threshold_shift_V": -0.802, "largest_force_left_eV_per_angstrom": 0.901, "dopants": {"Cs": {"effective_coordination_number": 5.3, "oxygen_bond_angstrom": 3.057, "share_of_its_oxygens_on_Si": 0.61, "share_of_its_oxygens_on_Hf": 0.39}, "Hg": {"effective_coordination_number": 2.3, "oxygen_bond_angstrom": 2.081, "share_of_its_oxygens_on_Si": 0.25, "share_of_its_oxygens_on_Hf": 0.62}}, "Si_O_Si_bridges": 46, "oxygens_on_one_Si": 4, "O_O_bonds": 0}, "structure_from_the_learned_potentials": {"cell_angstrom": [10.5, 10.5, 30.0], "elements": "O O O O O O Si O Si Si Si O O O O O Si Si Si O O O O O O Si Si Si O O O Si O O O O Si O O O O Si O O O O Si Si O O Si Si O O Si O O O O O Si Si Si Si O O O Si O O O Si O O Hf O O Hf O Hf O O O Hf O Hf O O O O Hf O Hf Hf Hf Hf O O O O O O Hf O O O Hf O Hf O O O O Hf O O Hf Hf O O O Hf O O Hf O Hf O O O Hf Hf O O O Hf Hf O O O O Hf O O Cs O Hg O Hg O Cs O O Hg O Hg Cs Cs", "tags": "10111001101101000101001001100010000101111001000010001111001111100101010121112212222122111221211121121122211112112222121221122112211122122111222111111111111111", "positions_angstrom": [[8.036, 2.652, 9.881], [5.072, 6.774, 6.556], [6.0, 4.074, 9.242], [7.536, 4.706, 11.377], [0.876, 8.25, 12.011], [7.881, 7.636, 6.219], [1.552, 8.604, 6.561], [3.16, 8.1, 10.887], [4.681, 4.976, 9.536], [4.148, 9.952, 6.394], [8.072, 0.166, 11.816], [5.325, 6.318, 10.151], [2.979, 3.093, 6.463], [3.49, 2.156, 12.507], [3.766, 5.393, 8.286], [9.77, 1.144, 8.65], [4.413, 2.364, 6.694], [4.46, 8.495, 11.801], [8.202, 1.289, 9.054], [3.744, 4.152, 10.597], [1.189, 4.68, 8.045], [5.832, 3.13, 6.386], [1.71, 0.325, 12.136], [2.469, 7.542, 7.426], [9.342, 5.638, 5.498], [1.858, 7.177, 11.271], [3.293, 0.633, 11.936], [9.357, 4.074, 5.944], [6.7, 7.83, 8.41], [0.802, 9.751, 7.425], [1.24, 6.528, 9.922], [0.252, 5.694, 8.906], [4.373, 0.968, 5.846], [9.897, 6.681, 7.905], [2.63, 5.498, 5.963], [7.902, 7.097, 10.556], [3.447, 0.871, 8.848], [8.065, 1.676, 12.466], [0.71, 9.798, 9.938], [5.785, 2.83, 11.517], [9.571, 5.993, 12.412], [7.42, 2.819, 6.666], [1.883, 1.278, 8.664], [4.392, 4.587, 13.08], [0.444, 3.66, 5.856], [4.423, 2.023, 8.283], [1.805, 4.212, 6.588], [0.62, 0.262, 8.664], [3.315, 6.145, 14.919], [3.784, 10.035, 7.986], [9.432, 7.019, 6.365], [6.34, 7.835, 6.833], [7.261, 9.702, 12.772], [9.641, 5.069, 9.894], [6.45, 7.486, 9.973], [2.358, 6.078, 12.354], [8.34, 2.939, 5.258], [7.462, 1.465, 7.6], [4.138, 9.913, 12.582], [3.746, 0.664, 10.392], [4.357, 3.441, 11.953], [8.741, 5.785, 11.112], [3.653, 6.048, 13.403], [3.541, 6.37, 7.011], [8.438, 3.956, 7.342], [7.787, 0.156, 10.146], [2.795, 9.296, 5.688], [6.872, 3.53, 10.53], [5.598, 9.187, 6.268], [9.683, 10.286, 11.983], [0.24, 7.899, 5.822], [0.602, 9.763, 11.545], [7.788, 3.099, 22.724], [3.675, 6.607, 19.096], [7.598, 6.596, 20.594], [1.196, 8.366, 20.77], [7.787, 10.1, 22.724], [3.949, 1.345, 23.221], [4.771, 1.38, 17.19], [1.284, 6.594, 24.316], [7.831, 1.347, 24.681], [10.316, 6.596, 22.922], [10.315, 3.096, 22.924], [10.231, 1.358, 19.55], [2.578, 4.845, 24.692], [1.284, 3.094, 24.316], [8.944, 8.369, 21.006], [1.206, 4.843, 20.74], [3.657, 9.984, 19.084], [7.831, 4.846, 24.679], [6.538, 3.094, 24.31], [3.708, 4.871, 21.121], [9.201, 4.845, 23.208], [7.553, 3.117, 20.55], [4.941, 1.308, 19.206], [2.284, 10.106, 20.567], [0.138, 1.345, 24.737], [8.953, 4.83, 21.039], [10.025, 8.454, 17.225], [5.392, 1.344, 24.742], [3.681, 3.226, 19.114], [0.889, 10.205, 19.045], [1.284, 10.094, 24.317], [0.137, 4.846, 24.738], [2.538, 6.598, 22.735], [8.92, 6.562, 19.118], [4.983, 4.876, 19.55], [6.137, 6.601, 19.081], [7.538, 10.103, 20.559], [10.314, 10.094, 22.925], [0.938, 2.97, 19.042], [0.924, 6.632, 18.986], [5.062, 10.094, 22.929], [6.538, 6.593, 24.31], [2.578, 1.348, 24.693], [5.391, 8.343, 24.742], [10.188, 8.329, 19.22], [9.201, 1.345, 23.209], [8.936, 1.358, 21.124], [2.536, 3.099, 22.733], [7.789, 6.598, 22.723], [2.306, 3.084, 20.575], [7.105, 3.844, 15.193], [2.579, 8.347, 24.69], [3.95, 8.344, 23.219], [8.932, 3.036, 19.097], [2.257, 6.614, 20.553], [5.391, 4.844, 24.741], [7.83, 8.346, 24.678], [6.445, 1.365, 20.678], [10.231, 4.866, 19.238], [4.987, 8.329, 19.542], [0.137, 8.343, 24.738], [5.062, 3.094, 22.929], [6.156, 3.244, 18.998], [6.538, 10.093, 24.311], [9.202, 8.344, 23.208], [6.129, 9.982, 19.038], [3.709, 8.335, 21.112], [3.698, 1.34, 20.981], [5.062, 6.594, 22.927], [3.949, 4.844, 23.22], [2.536, 10.101, 22.734], [4.644, 7.305, 12.901], [2.443, 3.823, 16.41], [10.327, 4.787, 17.214], [8.102, 0.888, 14.45], [1.161, 1.345, 20.989], [8.706, 4.292, 16.271], [8.887, 10.233, 19.088], [7.54, 7.147, 14.09], [5.724, 8.673, 10.801], [6.426, 4.859, 20.95], [5.966, 2.6, 16.237], [6.425, 8.337, 20.948], [8.985, 9.974, 16.387], [2.365, 8.419, 16.37], [0.2, 3.239, 12.2]]}, "structure_after_r2SCAN": {"cell_angstrom": [10.5, 10.5, 30.0], "elements": "O O O O O O Si O Si Si Si O O O O O Si Si Si O O O O O O Si Si Si O O O Si O O O O Si O O O O Si O O O O Si Si O O Si Si O O Si O O O O O Si Si Si Si O O O Si O O O Si O O Hf O O Hf O Hf O O O Hf O Hf O O O O Hf O Hf Hf Hf Hf O O O O O O Hf O O O Hf O Hf O O O O Hf O O Hf Hf O O O Hf O O Hf O Hf O O O Hf Hf O O O Hf Hf O O O O Hf O O Cs O Hg O Hg O Cs O O Hg O Hg Cs Cs", "tags": "10111001101101000101001001100010000101111001000010001111001111100101010121112212222122111221211121121122211112112222121221122112211122122111222111111111111111", "positions_angstrom": [[8.013, 2.671, 9.817], [5.072, 6.774, 6.556], [6.0, 4.079, 9.25], [7.557, 4.707, 11.394], [1.037, 8.211, 12.034], [7.881, 7.636, 6.219], [1.552, 8.604, 6.561], [3.24, 8.038, 10.816], [4.689, 4.985, 9.536], [4.148, 9.952, 6.394], [8.302, 0.31, 11.787], [5.34, 6.329, 10.138], [2.979, 3.093, 6.463], [3.544, 2.102, 12.5], [3.766, 5.393, 8.286], [9.77, 1.144, 8.65], [4.413, 2.364, 6.694], [4.478, 8.426, 11.812], [8.202, 1.289, 9.054], [3.789, 4.126, 10.613], [1.189, 4.68, 8.045], [5.832, 3.13, 6.386], [1.674, 0.319, 12.131], [2.469, 7.542, 7.426], [9.342, 5.638, 5.498], [1.941, 7.124, 11.227], [3.278, 0.584, 11.934], [9.357, 4.074, 5.944], [6.7, 7.83, 8.41], [0.802, 9.751, 7.425], [1.255, 6.531, 9.896], [0.252, 5.694, 8.906], [4.373, 0.968, 5.846], [9.897, 6.681, 7.905], [2.63, 5.498, 5.963], [7.944, 7.087, 10.544], [3.447, 0.871, 8.848], [8.623, 1.825, 12.206], [0.649, 9.82, 9.966], [5.853, 2.81, 11.55], [9.603, 6.022, 12.434], [7.42, 2.819, 6.666], [1.883, 1.278, 8.664], [4.418, 4.532, 13.117], [0.444, 3.66, 5.856], [4.423, 2.023, 8.283], [1.805, 4.212, 6.588], [0.62, 0.262, 8.664], [3.15, 6.078, 14.888], [3.784, 10.035, 7.986], [9.432, 7.019, 6.365], [6.34, 7.835, 6.833], [7.148, 10.244, 12.824], [9.66, 5.072, 9.915], [6.484, 7.478, 9.985], [2.412, 5.989, 12.275], [8.34, 2.939, 5.258], [7.462, 1.465, 7.6], [4.094, 9.843, 12.577], [3.732, 0.621, 10.392], [4.399, 3.408, 11.964], [8.764, 5.783, 11.144], [3.635, 5.99, 13.41], [3.541, 6.37, 7.011], [8.438, 3.956, 7.342], [7.906, 0.15, 10.184], [2.795, 9.296, 5.688], [6.9, 3.553, 10.521], [5.598, 9.187, 6.268], [9.618, 9.881, 12.151], [0.24, 7.899, 5.822], [0.61, 9.693, 11.566], [6.871, 4.165, 22.306], [2.778, 7.679, 18.649], [6.662, 7.644, 20.18], [0.267, 9.406, 20.37], [6.87, 11.166, 22.307], [3.032, 2.411, 22.803], [3.656, 2.402, 16.831], [0.367, 7.66, 23.898], [6.915, 2.413, 24.264], [9.399, 7.662, 22.505], [9.398, 4.162, 22.507], [9.363, 2.434, 19.163], [1.662, 5.911, 24.275], [0.367, 4.16, 23.899], [8.026, 9.474, 20.546], [0.282, 5.933, 20.311], [2.802, 11.078, 18.765], [6.914, 5.913, 24.262], [5.622, 4.16, 23.893], [2.794, 5.943, 20.659], [8.284, 5.911, 22.791], [6.649, 4.164, 20.125], [3.971, 2.393, 18.883], [1.371, 11.152, 20.183], [-0.779, 2.411, 24.319], [8.035, 5.865, 20.583], [8.856, 9.502, 16.778], [4.475, 2.41, 24.324], [2.768, 4.238, 18.722], [-0.031, 11.239, 18.645], [0.368, 11.16, 23.899], [-0.78, 5.912, 24.321], [1.621, 7.664, 22.317], [8.028, 7.624, 18.736], [4.082, 5.926, 19.083], [5.252, 7.665, 18.644], [6.612, 11.162, 20.178], [9.397, 11.16, 22.508], [0.034, 4.048, 18.621], [0.023, 7.722, 18.517], [4.145, 11.161, 22.512], [5.621, 7.66, 23.892], [1.662, 2.414, 24.276], [4.474, 9.41, 24.324], [9.297, 9.379, 18.875], [8.285, 2.411, 22.791], [8.0, 2.437, 20.692], [1.62, 4.165, 22.316], [6.872, 7.665, 22.306], [1.398, 4.166, 20.19], [7.011, 3.395, 14.999], [1.662, 9.413, 24.273], [3.034, 9.41, 22.802], [8.033, 4.098, 18.63], [1.38, 7.678, 20.136], [4.474, 5.91, 24.324], [6.914, 9.412, 24.261], [5.5, 2.379, 20.26], [9.332, 5.936, 18.857], [4.077, 9.386, 19.097], [-0.78, 9.41, 24.321], [4.146, 4.161, 22.512], [5.253, 4.248, 18.554], [5.622, 11.16, 23.893], [8.285, 9.411, 22.791], [5.323, 10.998, 18.443], [2.786, 9.37, 20.677], [2.769, 2.426, 20.602], [4.146, 7.66, 22.51], [3.032, 5.91, 22.803], [1.62, 11.167, 22.317], [4.621, 7.247, 12.921], [1.5, 3.954, 16.044], [9.463, 5.922, 16.733], [7.29, 1.532, 14.022], [0.255, 2.415, 20.576], [8.288, 4.586, 16.003], [7.972, 11.376, 18.691], [8.157, 7.744, 14.2], [5.817, 8.646, 10.91], [5.508, 5.903, 20.481], [5.328, 2.926, 16.026], [5.492, 9.423, 20.506], [7.134, 10.7, 16.651], [1.249, 8.04, 15.974], [0.582, 3.444, 12.043]]}, "run_times": ["melt and quench of 2 cells with the learned potential PET-MAD, 64 runs (158 atoms): 2,548 to 8,130 s each on 4 vCPUs (AMD EPYC, Intel Xeon).", "r²SCAN relaxation, 119 runs (158 atoms): 164 to 1,508 s each on 16 vCPUs (AMD EPYC, Intel Xeon).", "HSE06 single point, 3 runs (158 atoms): 474 to 675 s each on 16 vCPUs (AMD EPYC)."]}